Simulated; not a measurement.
{"formula": "Ba2AlNbO6", "space_group": "Fm-3m", "property": "point defect", "of": {"defect": "F on O's site"}, "method": {"name": "HSE06 supercell at one k-point, with the atoms held where r²SCAN left them after a search in PBEsol, and corrected for its size", "program": "VASP 6.6.1, with our DFT code for the band gap and the permittivities, and pydefect 0.10.1 for the correction"}, "notes": ["Charges from +1 to −1 were calculated, in a supercell of 60 atoms whose images lie 9.8 Å apart. There, at one mean-value k-point, away from Γ, VASP relaxed eight defect structures with PBEsol, and then, with r²SCAN, the best at each charge that the defect held. A relaxation stops, often at its first step in the second functional, once it is predicted to gain under 4 meV more in the first or 8 meV in the second, and that gain is counted. One that runs out of steps may have up to 50 meV left. The size correction (after Kumagai and Oba) uses a static permittivity of 28.", "Only the nearest neighbours are listed, so longer bonds may be left out.", "In such a compound of Nb, HSE06's gap may be too wide as well as too narrow, and the levels' depths err with it.", "The remaining notes are on the crystal's structure and ground state.", "In a wide-gap oxide of Ti, V, Nb, Ta, Mo or W, the gap in r²SCAN is typically 0 to 15% below the measured edge of absorption, by our tests."], "caution": "Some of these results are doubtful; see the notes after them.", "structure": {"cell": {"a": 7.976}, "sites": [["Ba", "8c", 0.25, 0.25, 0.25], ["Al", "4a", 0, 0, 0], ["Nb", "4b", 0.5, 0.5, 0.5], ["O", "24e", 0.2476, 0, 0]], "relaxed_in": "r²SCAN", "starting_structure": "a calculated one from the Alexandria database"}, "values": {"host_band_gap_eV": 4.49, "stable_charges": [1, 0], "further_charges_may_be_stable": true, "transition_levels": [{"charges": "+1/0", "above_valence_band_eV": 3.78, "below_conduction_band_eV": 0.71}]}, "ground_state": {"method": "r²SCAN", "program": "our DFT code", "energy_above_hull_meV_per_atom": 10, "magnetic_order": "none"}, "notes_on_the_results": {"notes": ["VASP then ran HSE06 on three of the defect's structures and on the perfect cell, with the atoms held. Those are the states that were stable in r²SCAN or might become so, and the hybrid hasn't tested any other charge. The valence-band top is the perfect cell's highest level, moved by r²SCAN's step from its k-point to the true top, and the gap of 4.5 eV is HSE06's by our DFT code.", "As the Fermi level rises through the gap, the defect's charge goes from +1 to 0. (+1/0) lies 3.78 eV above the valence-band top and 0.71 eV below the conduction-band bottom. No negative state was found to be stable in the gap (but no starting structure put a second electron into the first one's distortion).", "Counting from the valence-band top, the study from r²SCAN's energies, in the same gap, has (+1/0) at 3.64 eV. That study's energy at a charge of 0 isn't plain r²SCAN's, whose self-interaction tends to spread a carrier. The trapped electron's energy is taken from its orbital, as calculated in the same structure without that carrier.", "At a charge of +1, it has 1 Al at 2.02 Å, 1 Nb at 2.27 Å and 4 Ba at 2.84 Å, where O had 1 Al at 1.97 Å, 1 Nb at 2.01 Å and 4 Ba at 2.82 Å. At a charge of 0, with one unpaired electron and 83% of the atoms' spin on one Nb, it has 1 Al at 1.97 Å, 1 Nb at 2.28 Å and 4 Ba at 2.83 Å, where O had 1 Al at 1.97 Å, 1 Nb at 2.01 Å and 4 Ba at 2.82 Å.", "With self-interaction taken out, the study in r²SCAN traps an electron 0.85 eV from the conduction-band bottom, at a charge of 0. Methods can differ by half an eV or more on such a carrier, even on one structure.", "At a charge of −1 the extra electrons spread widely from each of the search's usual starting structures that settled in PBEsol, whose conduction band lies too low. So three distorted starting structures were relaxed again at a k-point where that band lies 0.05 eV higher. None gave a settled structure with those electrons localised in the gap. A DX centre isn't ruled out."], "on_the_method": {"known_error": "Twenty donors' levels were 0.13 eV from measured ones on average, but the eight deeper than 0.1 eV were 0.3 off and the worst 1.2."}}, "run_times": {"this_property": ["Our DFT code, r²SCAN single point (10 atoms, 4×4×4 k-mesh): 4 s on 4 vCPUs (AMD EPYC).", "Our DFT code, HSE06 single point (10 atoms, 4×4×4 k-mesh): 10 s on 16 vCPUs (AMD EPYC).", "Our DFT code, r²SCAN single point with band energies (10 atoms, 5×5×5 k-mesh, bands at 4 k-points): 6 s on 4 vCPUs (AMD EPYC).", "Our DFT code, r²SCAN DFPT Γ-point phonons, permittivity and Born charges with their ground state (10 atoms, 4×4×4 k-mesh, further k-points of its own for the field's response): 22 s on 4 vCPUs (AMD EPYC).", "pydefect, finite-size charge corrections, 11 runs: 2 to 3 s each on 4 vCPUs, summing to 27 s.", "Its runs, timed or not, include those on the perfect crystal, and the semilocal search for the defect's structures."]}}